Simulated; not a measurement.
{"conductor": "W (bcc)", "grain_boundary": "asymmetric 35.4° boundary (1 -4 1)/(-11 -4 5) (Σ27)", "guest": "C", "series": ["One C atom in each repeat of the asymmetric 35.4° boundary (1 -4 1)/(-11 -4 5) (Σ27) of W (bcc)"], "method_of_the_energies": "Plane-wave PAW DFT in our DFT code, at 0 K, without vibrations or spin–orbit coupling. The periodic cell has 244 atoms, and two boundaries about 15 Å apart, which an inversion makes alike. r²SCAN relaxed its atoms (to 0.015 eV/Å, on a coarser mesh, and without the program's test for saddles) and its third vector. The energies are single points on a mesh of 16 k-points in the whole zone, in a single layer along the normal, with a Gaussian smearing of 0.15 eV extrapolated to none, and with the search for lower electronic states on. Those in PBEsol and RPBE are on r²SCAN's structures, scaled evenly to each method's own bulk volume. The plane waves fade out smoothly around 540 eV in r²SCAN, 510 eV in PBEsol and 510 eV in RPBE. The segregation energy is the cost of moving the guest to the boundary from the perfect crystal, so a negative one favours the boundary. In the perfect crystal the guest has the lowest of 2 forms that r²SCAN relaxed, in holes that a learned potential proposed or in an atom's place. That cell is fixed, and has 144 sites and 64 k-points. Any of the host's atoms that are gained or lost count at the bulk's energy. The clean boundary has the same cutoffs and k-points.", "method_of_the_resistance": "Landauer transmission at zero bias between two semi-infinite perfect crystals, from plane-wave PAW DFT in our DFT code, in r²SCAN, PBEsol and LAK (the meta-GGA of Lebeda, Aschebrock and Kümmel), all on one structure. The junction's potential comes from a slab of 365 atoms, with about 15 Å or more of each crystal, k-points that span 38 Å or more, a Gaussian smearing of 0.1 eV and no search for lower electronic states. Each crystal's potential comes from a bulk run of its own. The plane waves fade out smoothly around 540 eV in r²SCAN, 510 eV in PBEsol and 570 eV in LAK. The conductance per area, G, is averaged over the electrons' energies at 300 K, with the atoms at rest, and is summed over 42 inequivalent k-points in r²SCAN, on a fixed mesh of 10×8. With G₁ and G₂ the perfect crystals' ballistic conductances, the specific resistance is 1/G − (1/G₁ + 1/G₂)/2, a formula that takes the arriving electrons' directions to be randomised. 1 fΩ m² is 10⁻¹⁵ Ω m². The junction is one boundary of the periodic cell, cut midway to the next on each side, and not relaxed again. The program's second, refined self-consistent run was left out.", "structure_found_by": "The clean boundary is the lowest that r²SCAN relaxed after a search on learned potentials. The learned potential PET-MAD relaxed one C atom in each of 226 of the boundary's holes, which gave 77 unlike sites that lie within 4 Å of its plane and beside a disturbed atom. This series takes that potential's three lowest, and others spread evenly over its ranks. This one was number 3 from the lowest, and r²SCAN relaxed it, with no annealing. The guests repeat with the cell.", "tests": "For three lone O and C atoms at such boundaries in Ru and Cu, finer meshes at the boundary changed the segregation energy by at most 0.025 eV (2.5%). A finer sum over k-points, with 15 Å of each crystal in place of 11, changed the added resistance by at most 3% of itself. Thicker grains weren't tested with a guest. Without one, grains about 1.7 times as thick changed the resistance by 7% in MoSi2, by 4% in Cu and by under 2% in seven other conductors. On 15 ordered grain boundaries in 11 conductors, 25 Å of each crystal in the slab changed the resistance by at most 0.5%. As a second code, SIESTA with TBtrans repeated 21 of our smaller general boundaries and faults in PBEsol, on the same structures and by the same formula. Of those, 9 had guests, and all were drawn at random. Our DFT code's whole resistance differed from SIESTA's by a median 0.9%, and by at most 19%.", "lab_check": "We found no usable measurement of what a known amount of an impurity adds to a boundary's resistance. On elemental metals' clean boundaries this method missed its lab check, as in earlier studies, since real polycrystals resisted up to several times as much. These energies haven't been compared with measurements.", "geometry": {"chosen": "At random, from the boundaries with unlike planes on the two sides that fit a small periodic cell, are turned by over 15° and lie over 10° from a symmetric one, leaving out those near Σ3 to Σ11. It stands for a general boundary, but isn't a draw from a real film's.", "lower grain": {"plane": "(1 -4 1)", "along_x": "[-1 -1 -3]"}, "upper grain": {"plane": "(-11 -4 5)", "along_x": "[-1 -1 -3]"}, "disorientation_deg": 35.4, "that_smallest_equivalent_rotation's_axis_from_the_boundary's_normal_deg": 18, "sigma": 27, "largest_strain_of_either_grain_in_the_plane_percent": 0.0, "r²SCAN_lattice_constants_A": [3.169, 3.169, 3.169]}, "doubts": ["Some of these results are doubtful; see the notes after them."], "guests_per_nm2": 0.78, "segregation_energy_eV": {"r²SCAN": -2.79, "PBEsol": -2.68, "RPBE": -2.46}, "resistance": {"r²SCAN": {"specific_resistance_fOhm_m2": 1.53, "conductance_per_fOhm_m2": 0.3712, "perfect_crystal's_ballistic_conductance_per_fOhm_m2": {"lower grain": 0.867, "upper grain": 0.846}, "percent_of_channels_reflected": {"lower grain": 57.2, "upper grain": 56.1}, "percent_that_must_reflect_for_want_of_a_channel_at_the_same_wavevector_of_this_cell": {"lower grain": 6.0, "upper grain": 3.0}, "change_in_the_resistance_on_every_other_k_point_percent": 1.6}, "PBEsol": {"specific_resistance_fOhm_m2": 1.43, "conductance_per_fOhm_m2": 0.4014, "perfect_crystal's_ballistic_conductance_per_fOhm_m2": {"lower grain": 0.948, "upper grain": 0.93}, "percent_of_channels_reflected": {"lower grain": 57.7, "upper grain": 56.8}, "percent_that_must_reflect_for_want_of_a_channel_at_the_same_wavevector_of_this_cell": {"lower grain": 6.0, "upper grain": 4.0}, "change_in_the_resistance_on_every_other_k_point_percent": 0.5}, "LAK": {"specific_resistance_fOhm_m2": 1.75, "conductance_per_fOhm_m2": 0.3246, "perfect_crystal's_ballistic_conductance_per_fOhm_m2": {"lower grain": 0.764, "upper grain": 0.735}, "percent_of_channels_reflected": {"lower grain": 57.5, "upper grain": 55.8}, "percent_that_must_reflect_for_want_of_a_channel_at_the_same_wavevector_of_this_cell": {"lower grain": 7.0, "upper grain": 3.0}, "change_in_the_resistance_on_every_other_k_point_percent": 2.3}, "PBEsol+SOC": {"no_result": "It ran out of memory."}}, "its_range_across_methods_as_percent_of_their_mean": 20.4, "resistivity_that_one_such_boundary_across_a_line_every_10_nm_would_add_uOhm_cm": {"r²SCAN": 15.3, "PBEsol": 14.3, "LAK": 17.5}, "the_clean_boundary": {"r²SCAN_energy_J_m2": 2.85, "specific_resistance_fOhm_m2": {"r²SCAN": 1.45, "PBEsol": 1.36, "LAK": 1.66}}, "added_resistance": {"fOhm_m2": {"r²SCAN": 0.074, "PBEsol": 0.061, "LAK": 0.09}, "as_percent_of_the_clean": {"r²SCAN": 5.1, "PBEsol": 4.5, "LAK": 5.4}, "agreement": "Every method has the resistance rise.", "fOhm_m2_on_every_other_k_point": {"r²SCAN": 0.08, "PBEsol": 0.085, "LAK": 0.105}}, "the_boundary": {"about": "In r²SCAN, against the perfect crystal with as many atoms. An atom is disturbed if its dozen or so nearest neighbours lie, as a root mean square, over 0.27 Å from their places on either side. Those counts, the distances and the holes are of the host's atoms alone. A guest's neighbours reach to 1.25 times its shortest bond to another element, allowing for the atoms' sizes.", "guests": [{"height_over_the_boundary's_plane_A": 0.0, "neighbours_A": [["W", 2.08], ["W", 2.13], ["W", 2.18], ["W", 2.32], ["W", 2.35], ["W", 2.4]], "Voronoi_volume_A3": 11.8, "Bader_charge_e": -1.55}], "the_guest_in_the_bulk": {"sort": "an added atom", "neighbours_A": [["W", 1.93], ["W", 1.93], ["W", 2.2], ["W", 2.2], ["W", 2.2], ["W", 2.2]], "Voronoi_volume_A3": 9.3, "Bader_charge_e": -1.73}, "farthest_that_a_host_atom_moved_A": 0.9, "with_the_guests": {"repeat's_area_A2": 127.8, "excess_volume_A3_per_A2": 0.32, "disturbed_atoms_per_nm2": 35.2, "thickness_of_their_layer_A": 7.1, "change_in_pairs_within_3.83_A_per_nm2": {"W–W": -10.2}, "shortest_distances_A": {"W–W": {"here": 2.48, "in_the_bulk": 2.74}}, "roomiest_hole's_distance_to_its_atoms_A": {"here": 2.17, "in_the_bulk": 1.77}}, "clean": {"repeat's_area_A2": 127.8, "excess_volume_A3_per_A2": 0.29, "disturbed_atoms_per_nm2": 37.6, "thickness_of_their_layer_A": 6.4, "change_in_pairs_within_3.83_A_per_nm2": {"W–W": -9.4}, "shortest_distances_A": {"W–W": {"here": 2.55, "in_the_bulk": 2.74}}, "roomiest_hole's_distance_to_its_atoms_A": {"here": 2.11, "in_the_bulk": 1.77}}}, "structure": {"repeat_in_the_plane_A": [[10.5103, 0.0, 0.0], [0.4777, 12.1613, 0.0]], "lower_crystal": {"fills_the_heights_below_A": -0.373, "vectors_A": [[-1.911, -4.0538, 0.0], [5.2552, 0.0, 0.0], [-2.8664, -1.126, 0.7469]], "atoms_A": [["W", 5.494, 6.081, 0.0]]}, "atoms_between_A": [["W", 2.149, 10.135, -0.023], ["W", 7.412, 10.135, -0.018], ["W", 5.494, 6.081, 0.0], ["W", 0.239, 6.081, 0.0], ["W", 3.576, 2.026, 0.018], ["W", 8.839, 2.026, 0.023], ["W", 4.544, 9.007, 0.723], ["W", 9.798, 9.007, 0.728], ["W", 2.623, 4.953, 0.763], ["W", 5.973, 0.903, 0.765], ["W", 0.711, 0.903, 0.767], ["W", 7.883, 4.95, 0.768], ["W", 1.677, 7.881, 1.468], ["W", 6.934, 7.88, 1.473], ["W", 3.574, 11.941, 1.48], ["W", 8.833, 11.941, 1.496], ["W", 5.012, 3.829, 1.511], ["W", 10.267, 3.823, 1.522], ["W", 5.967, 10.821, 2.212], ["W", 0.707, 10.821, 2.217], ["W", 4.062, 6.749, 2.228], ["W", 9.32, 6.742, 2.232], ["W", 2.137, 2.706, 2.268], ["W", 7.397, 2.708, 2.272], ["W", 3.101, 9.689, 2.938], ["W", 8.362, 9.688, 2.948], ["W", 4.524, 1.593, 2.992], ["W", 6.448, 5.62, 3.001], ["W", 1.189, 5.614, 3.007], ["W", 9.774, 1.581, 3.024], ["W", 5.508, 8.552, 3.687], ["W", 10.762, 8.54, 3.692], ["W", 1.66, 0.468, 3.757], ["W", 6.92, 0.477, 3.766], ["W", 3.573, 4.498, 3.776], ["W", 8.831, 4.484, 3.792], ["W", 4.524, 11.517, 4.422], ["W", 2.634, 7.408, 4.439], ["W", 7.892, 7.404, 4.44], ["W", 9.764, 11.513, 4.483], ["W", 5.953, 3.395, 4.525], ["W", 0.697, 3.369, 4.546], ["W", 1.658, 10.385, 5.131], ["W", 6.937, 10.397, 5.144], ["W", 5.023, 6.295, 5.229], ["W", 10.282, 6.275, 5.232], ["W", 3.072, 2.274, 5.262], ["W", 8.319, 2.258, 5.308], ["W", 4.088, 9.221, 5.81], ["W", 9.357, 9.197, 5.823], ["W", 5.423, 1.195, 5.985], ["W", 7.412, 5.184, 6.026], ["W", 2.16, 5.158, 6.035], ["W", 0.127, 1.154, 6.036], ["W", 6.502, 8.111, 6.637], ["W", 1.251, 8.114, 6.643], ["W", 2.59, 0.157, 6.775], ["W", 4.526, 4.026, 6.841], ["W", 9.829, 4.021, 6.859], ["W", 5.42, 11.1, 7.283], ["W", 10.553, 11.117, 7.351], ["W", 3.609, 6.979, 7.437], ["W", 8.867, 6.991, 7.441], ["W", 6.854, 2.952, 7.537], ["W", 7.564, 0.467, 7.587], ["W", 1.632, 2.766, 7.63], ["W", 7.958, 10.053, 7.802], ["W", 2.728, 10.016, 7.825], ["W", 0.764, 5.932, 8.225], ["W", 6.012, 5.966, 8.239], ["W", 5.172, 8.854, 8.74], ["W", 10.451, 8.854, 8.755], ["C", 2.428, 0.875, 8.777], ["W", 9.581, 1.714, 8.793], ["W", 4.524, 1.454, 8.874], ["W", 3.076, 4.463, 8.978], ["W", 8.356, 4.469, 8.982], ["W", 1.365, 11.467, 9.525], ["W", 6.51, 11.272, 9.668], ["W", 7.791, 8.763, 9.953], ["W", 2.516, 8.767, 9.955], ["W", 5.54, 4.169, 10.148], ["W", 9.343, 6.641, 10.204], ["W", 0.276, 4.215, 10.204], ["W", 4.081, 6.615, 10.212], ["W", 7.014, 1.904, 10.304], ["W", 1.741, 1.989, 10.398], ["W", 8.947, 11.739, 10.57], ["W", 3.696, 11.764, 10.649], ["W", 10.269, 9.472, 11.211], ["W", 5.002, 9.445, 11.228], ["W", 6.426, 7.064, 11.327], ["W", 1.174, 7.08, 11.335], ["W", 7.878, 4.786, 11.573], ["W", 2.631, 4.791, 11.581], ["W", 9.327, 2.475, 11.62], ["W", 4.097, 2.48, 11.64], ["W", 0.263, 0.187, 11.95], ["W", 5.524, 0.182, 11.993], ["W", 2.164, 10.009, 12.309], ["W", 7.426, 9.989, 12.33], ["W", 3.564, 7.639, 12.634], ["W", 8.819, 7.639, 12.635], ["W", 5.03, 5.292, 12.786], ["W", 10.281, 5.301, 12.793], ["W", 6.469, 2.978, 12.957], ["W", 1.206, 2.99, 12.984], ["W", 7.911, 0.674, 13.172], ["W", 2.651, 0.681, 13.187], ["W", 9.805, 10.526, 13.553], ["W", 4.55, 10.523, 13.561], ["W", 0.719, 8.172, 13.833], ["W", 5.975, 8.166, 13.838], ["W", 7.408, 5.839, 14.051], ["W", 2.154, 5.844, 14.053], ["W", 8.848, 3.507, 14.221], ["W", 3.597, 3.507, 14.227], ["W", 10.285, 1.199, 14.453], ["W", 5.033, 1.198, 14.456], ["W", 1.685, 11.032, 14.764], ["W", 6.942, 11.031, 14.772], ["W", 3.11, 8.713, 15.065], ["W", 8.367, 8.711, 15.077], ["W", 4.548, 6.374, 15.292], ["W", 9.8, 6.377, 15.297]], "upper_crystal": {"fills_the_heights_above_A": 15.387, "vectors_A": [[-5.2552, 0.0, 0.0], [-0.4777, -12.1613, 0.0], [1.4332, -2.3272, 0.249]], "atoms_A": [["W", 5.981, 4.047, 15.512]]}}, "notes_on_the_results": {"doubts": ["The host has changed its form, which the added resistance includes. With the guests taken out again, r²SCAN relaxes it to 0.03 eV a repeat above the clean form, where it has 1.46 fΩ m² against the clean form's 1.45."]}, "run_times": ["relaxations of the guest in the boundary's holes, on the learned potential PET-MAD (244 atoms): 573 s on 32 vCPUs (AMD EPYC).", "r²SCAN relaxation of the boundary with its guest, in our DFT code (244 atoms): 534 s on 32 vCPUs (AMD EPYC 9755).", "r²SCAN single points of the grains' perfect crystals, in our DFT code, 2 runs (1 atoms): 8 to 42 s each on 16 vCPUs (AMD EPYC).", "r²SCAN relaxation of the clean boundary, in our DFT code (242 atoms): 199 s on 32 vCPUs (AMD EPYC 9755).", "relaxations of the guest in the perfect crystal's holes, on the learned potential PET-MAD (145 atoms): 57 s on 32 vCPUs (AMD EPYC).", "r²SCAN relaxation of the guest in the perfect crystal, in our DFT code, 2 runs (144 to 145 atoms): 381 to 758 s each on 16 vCPUs (AMD EPYC, Intel Xeon).", "r²SCAN single point of the perfect supercell, in our DFT code (144 atoms): 247 s on 16 vCPUs (Intel Xeon).", "r²SCAN single point of the guest in the perfect crystal, in our DFT code (145 atoms): 94 s on one H100.", "r²SCAN single point of the perfect supercell, in our DFT code (144 atoms): 69 s on one H100.", "PBEsol relaxation of the bulk, in our DFT code (1 atoms): 9 s on one H200.", "PBEsol single point of the guest in the perfect crystal, in our DFT code (145 atoms): 56 s on one H100.", "PBEsol single point of the perfect supercell, in our DFT code (144 atoms): 40 s on one H100.", "RPBE relaxation of the bulk, in our DFT code (1 atoms): 7 s on one H200.", "RPBE single point of the guest in the perfect crystal, in our DFT code (145 atoms): 57 s on one H100.", "RPBE single point of the perfect supercell, in our DFT code (144 atoms): 38 s on one H100.", "r²SCAN single point of the bicrystal with its guests, in our DFT code (244 atoms): 105 s on one H100.", "PBEsol single point of the bicrystal with its guests, in our DFT code (244 atoms): 49 s on one H100.", "PBEsol single points of the grains' perfect crystals, in our DFT code (1 atoms): 43 s on 16 vCPUs (Intel Xeon).", "RPBE single point of the bicrystal with its guests, in our DFT code (244 atoms): 50 s on one H100.", "RPBE single points of the grains' perfect crystals, in our DFT code (1 atoms): 60 s on 16 vCPUs (AMD EPYC).", "r²SCAN single point of the bicrystal, in our DFT code (242 atoms): 110 s on one H100.", "PBEsol single point of the bicrystal, in our DFT code (242 atoms): 1,644 s on 32 vCPUs (AMD EPYC).", "RPBE single point of the bicrystal, in our DFT code (242 atoms): 2,799 s on 32 vCPUs (Intel Xeon).", "r²SCAN transmission in our DFT code, 3 runs (364 to 365 atoms): 568 to 607 s each on one H100.", "PBEsol transmission in our DFT code, 2 runs (364 to 365 atoms): 334 to 357 s each on one H100.", "LAK transmission in our DFT code, 2 runs (364 to 365 atoms): 626 to 682 s each on one H100.", "transmission in our DFT code, with no result as it ran out of memory, 4 runs: 228 to 417 s each on one H100.", "PBEsol+SOC transmission in our DFT code, in which at least one calculation stopped for want of memory, 4 runs: 529 to 1,011 s each on 32 vCPUs (AMD EPYC, Intel Xeon).", "r²SCAN relaxation of the boundary with its guests taken out again, in our DFT code (242 atoms): 573 s on 32 vCPUs (AMD EPYC 9755)."]}